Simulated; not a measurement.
{"material": "amorphous SiO₂/largely crystalline HfO₂ with an oxide layer of 75% Be and 25% Ta", "family": "dipole layers between amorphous silica and largely crystalline hafnia", "design": {"dopant": "Be", "codopant": "Ta", "share": 25}, "added_cations_1e14_per_cm2": {"Be": 5.44, "Ta": 1.81}, "method": "Learned potentials made this structure. NEP89 quenched the two films, and PET-MAD relaxed them, and then, with every mass set to 25 u, melted the middle of the stack at 5000 K, held it at 3200 K for 4.5 ps, cooled it to 1400 K in 9 ps and then to 100 K, and relaxed it. r²SCAN at 500 eV (PAW, Γ point, dipole correction) then relaxed it for up to 12 steps, towards 0.12 eV/Å. Atoms tagged 0 stayed where the potentials put them, and those tagged 2 moved as one body. The undoped stacks' and crystalline oxides' values were calculated beforehand in the DFT code, with the same PAW files. A threshold shift is the vacuum step of a blank, which is the same stack with a layer of HfO₂, less this stack's.", "check_against_measurements": "This method missed its check: for six elements, differences between mean shifts were 0.32 V off, where 0.25 was allowed and predicting no change gives 0.44. That supports a large change's direction, and not its size. The other quantities are unchecked. No measured shift was compared for Be.", "limits": "There is no silicon channel, gate metal or fixed charge, and the layer was put at the interface by hand. The potentials have no explicit long-range electrostatics. PET-MAD's energies favour large dipoles more than r²SCAN's do, so it probably exaggerates differences between layers. The slab's free faces can set its gap. The melt's height is fixed by an assumed volume for each oxide, which the added thickness mostly repeats.", "note": "This is one small glass. Its step scatters from glass to glass by 0.6 to 1.2 V, depending on the layer, so only the mean of many is a prediction. A state's shares are as the DFT code divides it among the atoms, and another division would give other shares.", "zero_of_the_shifts": "The blank only adds HfO₂ to HfO₂, which should shift nothing, yet its vacuum step lies 0.26 ± 0.05 V from that of the stack with no layer, for an unknown cause. So the zero of these shifts is unsure by about that much, and those from the blank were mostly more negative than the measured ones.", "threshold_shift_of_all_cells_V": {"mean": 0.172, "standard_error": 0.075, "cells": 128, "mean_from_the_stack_with_no_layer": 0.437}, "r2SCAN": {"vacuum_step_hafnia_less_silica_eV": -0.63, "slab_gap_eV": 4.202, "highest_filled_state_shares": {"Si": 0.0, "O": 0.95, "Hf": 0.05, "Be": 0.0, "Ta": 0.0}, "lowest_empty_state_shares": {"Si": 0.01, "O": 0.37, "Hf": 0.21, "Be": 0.01, "Ta": 0.4}, "threshold_shift_V": -0.637, "largest_force_left_eV_per_angstrom": 0.111, "dopants": {"Be": {"effective_coordination_number": 3.24, "oxygen_bond_angstrom": 1.596, "share_of_its_oxygens_on_Si": 0.31, "share_of_its_oxygens_on_Hf": 0.88}, "Ta": {"effective_coordination_number": 4.38, "oxygen_bond_angstrom": 1.895, "share_of_its_oxygens_on_Si": 0.33, "share_of_its_oxygens_on_Hf": 0.78}}, "Si_O_Si_bridges": 44, "oxygens_on_one_Si": 8, "O_O_bonds": 0}, "structure_from_the_learned_potentials": {"cell_angstrom": [10.5, 10.5, 28.0], "elements": "Si O Si O O O O O O Si O O Si O O O Si O O O Si O O O Si O O O O O Si O Si Si Si Si Si Si O O O O O Si Si O O O Si O O Si O Si Si O O Si O Si O O O O Si O O O O O Si O O O O Hf O O O O Hf O O Hf O Hf Hf O O O O O Hf O Hf O Hf O Hf Hf Hf O Hf O Hf O Hf O Hf O O Hf O O Hf O Hf O O O O O O Hf Hf Hf Hf O O O O Hf O O O O O O O O O Hf O O O O Be O O O Be O O Be Ta Ta Be O O O Be O Be", "tags": "1101011001111011100000001111101011110001110010010010100110011011100100011222211212221212111121121112121222112221121122111211122112222222111122121111111111111111111", "positions_angstrom": [[9.828, 3.73, 12.717], [2.721, 1.449, 16.974], [9.562, 9.841, 6.437], [10.393, 6.636, 10.895], [8.583, 8.67, 5.828], [0.842, 3.272, 12.283], [1.93, 0.711, 12.747], [3.155, 3.699, 7.992], [9.185, 4.072, 5.732], [3.955, 5.728, 11.342], [2.027, 0.102, 10.131], [0.584, 9.084, 11.761], [7.689, 8.035, 9.677], [2.905, 9.26, 7.724], [4.024, 8.994, 9.847], [5.803, 3.035, 10.156], [2.558, 9.29, 9.295], [1.441, 1.63, 7.427], [7.373, 2.01, 5.911], [2.531, 6.176, 7.442], [7.741, 3.559, 6.363], [5.068, 5.57, 7.721], [2.299, 7.861, 5.501], [6.284, 1.317, 8.183], [1.093, 0.109, 11.489], [1.571, 3.163, 9.818], [9.178, 8.722, 9.887], [5.074, 4.755, 12.002], [8.096, 10.476, 12.443], [8.574, 0.166, 7.453], [7.676, 10.202, 14.0], [7.752, 3.458, 8.018], [4.968, 8.649, 11.079], [6.992, 2.445, 9.165], [5.222, 3.173, 11.679], [8.754, 1.249, 11.626], [7.122, 0.737, 6.926], [2.515, 6.272, 5.824], [0.587, 4.054, 7.447], [4.58, 9.566, 12.36], [7.988, 1.758, 10.273], [3.712, 5.602, 9.781], [2.121, 0.061, 5.523], [1.067, 1.28, 5.858], [8.926, 6.208, 11.485], [4.037, 5.784, 5.347], [10.129, 0.573, 5.524], [1.383, 8.187, 9.487], [3.575, 5.255, 8.276], [0.416, 9.106, 6.948], [8.935, 2.393, 12.769], [7.108, 8.424, 6.527], [9.03, 4.605, 11.621], [5.492, 5.781, 6.161], [1.964, 9.177, 6.398], [6.496, 8.764, 10.532], [6.071, 10.421, 14.268], [1.657, 3.068, 8.164], [7.347, 8.009, 8.087], [2.076, 3.574, 11.313], [7.822, 6.542, 10.317], [6.373, 9.893, 6.368], [4.53, 7.175, 11.559], [2.522, 5.069, 11.783], [0.113, 8.166, 10.488], [0.985, 2.749, 5.149], [1.237, 5.369, 5.276], [10.25, 0.918, 11.123], [6.233, 7.219, 5.895], [6.572, 4.59, 5.835], [0.334, 4.105, 5.846], [8.05, 8.732, 14.646], [8.15, 0.922, 14.938], [2.338, 8.174, 21.03], [0.575, 3.241, 22.845], [4.087, 7.06, 21.317], [5.832, 5.654, 20.831], [6.376, 8.971, 18.188], [3.855, 6.162, 16.894], [7.591, 0.434, 22.782], [5.796, 0.346, 18.673], [4.083, 3.245, 22.844], [0.581, 0.432, 22.788], [4.08, 1.809, 21.319], [1.336, 2.924, 15.213], [0.587, 7.058, 21.324], [4.413, 3.138, 17.638], [7.578, 3.243, 22.841], [4.218, 1.761, 19.198], [5.36, 8.634, 16.0], [0.591, 1.76, 19.243], [3.876, 1.379, 14.21], [9.329, 4.393, 22.418], [4.736, 3.65, 15.61], [9.309, 5.884, 18.608], [2.325, 0.397, 20.834], [9.472, 0.648, 18.614], [2.086, 7.897, 17.303], [2.311, 5.922, 18.501], [2.328, 4.392, 22.419], [0.285, 8.629, 16.562], [5.83, 2.925, 21.024], [7.381, 8.131, 16.666], [4.079, 5.684, 22.785], [0.576, 1.807, 21.316], [4.093, 8.492, 22.845], [4.071, 8.183, 17.576], [0.317, 10.486, 15.543], [5.832, 4.394, 22.413], [7.586, 8.493, 22.843], [5.837, 8.177, 21.022], [4.652, 5.684, 15.26], [5.912, 4.408, 18.17], [9.33, 5.653, 20.838], [2.045, 1.026, 15.168], [8.666, 6.99, 12.834], [9.34, 9.645, 22.414], [9.34, 8.175, 21.03], [3.524, 2.639, 11.692], [0.572, 6.658, 19.258], [8.861, 9.833, 17.049], [0.591, 8.49, 22.851], [6.62, 6.174, 16.187], [2.221, 0.611, 18.717], [5.999, 2.043, 14.962], [7.582, 1.809, 21.312], [5.839, 9.642, 22.414], [7.461, 6.461, 19.188], [3.867, 9.842, 18.612], [5.834, 0.4, 20.831], [7.578, 5.686, 22.791], [7.586, 7.06, 21.318], [4.083, 0.434, 22.787], [2.328, 2.921, 21.033], [9.335, 0.4, 20.827], [2.323, 5.649, 20.835], [0.802, 5.295, 17.028], [8.559, 4.411, 17.564], [0.669, 9.906, 18.319], [5.572, 1.386, 16.922], [0.581, 5.682, 22.796], [2.338, 9.643, 22.419], [7.561, 1.27, 19.15], [9.329, 2.927, 21.025], [10.462, 7.538, 14.949], [4.0, 6.983, 19.202], [9.228, 7.648, 14.059], [5.965, 2.478, 12.895], [9.19, 7.375, 17.3], [2.89, 4.067, 18.38], [3.317, 1.417, 12.793], [4.499, 7.307, 14.05], [7.263, 3.349, 15.869], [6.238, 5.463, 19.281], [1.046, 4.738, 15.254], [4.5, 9.145, 14.293], [9.31, 0.618, 15.98], [2.651, 5.348, 14.644], [2.916, 9.549, 15.133], [9.4, 1.86, 17.006], [7.038, 4.684, 16.877], [10.011, 4.59, 14.082], [8.516, 3.079, 16.764]]}, "structure_after_r2SCAN": {"cell_angstrom": [10.5, 10.5, 28.0], "elements": "Si O Si O O O O O O Si O O Si O O O Si O O O Si O O O Si O O O O O Si O Si Si Si Si Si Si O O O O O Si Si O O O Si O O Si O Si Si O O Si O Si O O O O Si O O O O O Si O O O O Hf O O O O Hf O O Hf O Hf Hf O O O O O Hf O Hf O Hf O Hf Hf Hf O Hf O Hf O Hf O Hf O O Hf O O Hf O Hf O O O O O O Hf Hf Hf Hf O O O O Hf O O O O O O O O O Hf O O O O Be O O O Be O O Be Ta Ta Be O O O Be O Be", "tags": "1101011001111011100000001111101011110001110010010010100110011011100100011222211212221212111121121112121222112221121122111211122112222222111122121111111111111111111", "positions_angstrom": [[9.74, 3.615, 12.605], [2.586, 1.411, 16.793], [9.562, 9.841, 6.437], [10.338, 6.5, 10.844], [8.583, 8.67, 5.828], [0.783, 3.225, 12.22], [1.827, 0.639, 12.67], [3.155, 3.699, 7.992], [9.185, 4.072, 5.732], [3.973, 5.641, 11.346], [2.058, -0.042, 10.12], [0.565, 8.956, 11.718], [7.654, 7.97, 9.669], [2.905, 9.26, 7.724], [3.966, 8.675, 9.793], [5.767, 3.028, 10.099], [2.535, 9.139, 9.278], [1.441, 1.63, 7.427], [7.373, 2.01, 5.911], [2.531, 6.176, 7.442], [7.741, 3.559, 6.363], [5.068, 5.57, 7.721], [2.299, 7.861, 5.501], [6.284, 1.317, 8.183], [1.043, -0.018, 11.411], [1.543, 3.118, 9.797], [9.145, 8.626, 9.893], [5.024, 4.613, 12.036], [8.078, 10.328, 12.313], [8.574, 0.166, 7.453], [7.584, 10.042, 13.848], [7.752, 3.458, 8.018], [4.936, 8.516, 11.041], [6.983, 2.445, 9.146], [5.167, 3.055, 11.616], [8.729, 1.117, 11.53], [7.122, 0.737, 6.926], [2.515, 6.272, 5.824], [0.587, 4.054, 7.447], [4.387, 9.461, 12.233], [7.956, 1.705, 10.221], [3.71, 5.587, 9.784], [2.121, 0.061, 5.523], [1.067, 1.28, 5.858], [8.848, 6.057, 11.375], [4.037, 5.784, 5.347], [10.129, 0.573, 5.524], [1.321, 8.073, 9.426], [3.575, 5.255, 8.276], [0.416, 9.106, 6.948], [8.927, 2.234, 12.689], [7.108, 8.424, 6.527], [8.943, 4.447, 11.47], [5.492, 5.781, 6.161], [1.964, 9.177, 6.398], [6.463, 8.71, 10.514], [5.98, 10.247, 14.048], [1.657, 3.068, 8.164], [7.347, 8.009, 8.087], [2.043, 3.514, 11.291], [7.767, 6.44, 10.206], [6.373, 9.893, 6.368], [4.714, 7.014, 11.571], [2.52, 4.998, 11.75], [0.073, 8.034, 10.456], [0.985, 2.749, 5.149], [1.237, 5.369, 5.276], [10.214, 0.779, 10.983], [6.233, 7.219, 5.895], [6.572, 4.59, 5.835], [0.334, 4.105, 5.846], [7.989, 8.591, 14.508], [7.994, 0.789, 14.786], [2.184, 8.057, 20.82], [0.422, 3.124, 22.635], [3.933, 6.944, 21.107], [5.679, 5.537, 20.621], [6.26, 8.872, 18.038], [3.737, 6.053, 16.705], [7.438, 0.317, 22.572], [5.649, 0.229, 18.487], [3.929, 3.128, 22.634], [0.428, 0.315, 22.578], [3.927, 1.693, 21.109], [1.203, 2.864, 15.04], [0.433, 6.941, 21.114], [4.256, 3.026, 17.421], [7.425, 3.127, 22.631], [4.076, 1.658, 18.993], [5.263, 8.576, 15.838], [0.434, 1.655, 19.036], [3.798, 1.129, 14.098], [9.176, 4.277, 22.208], [4.602, 3.524, 15.398], [9.188, 5.76, 18.402], [2.172, 0.28, 20.624], [9.328, 0.541, 18.412], [1.889, 7.714, 17.13], [2.168, 5.806, 18.337], [2.175, 4.276, 22.209], [0.15, 8.51, 16.36], [5.677, 2.808, 20.814], [7.236, 7.994, 16.549], [3.926, 5.568, 22.575], [0.423, 1.69, 21.106], [3.94, 8.376, 22.635], [3.85, 8.094, 17.327], [0.16, 10.378, 15.314], [5.678, 4.278, 22.203], [7.433, 8.377, 22.633], [5.684, 8.06, 20.812], [4.51, 5.572, 15.072], [5.766, 4.303, 17.964], [9.176, 5.537, 20.628], [1.877, 0.948, 15.02], [8.54, 6.821, 12.721], [9.186, 9.529, 22.204], [9.187, 8.058, 20.82], [3.466, 2.534, 11.634], [0.425, 6.554, 19.067], [8.736, 9.724, 16.866], [0.438, 8.373, 22.641], [6.477, 6.058, 15.997], [2.087, 0.537, 18.519], [5.916, 1.883, 14.826], [7.429, 1.693, 21.102], [5.686, 9.526, 22.204], [7.315, 6.363, 18.946], [3.704, 9.743, 18.373], [5.681, 0.284, 20.621], [7.424, 5.569, 22.581], [7.433, 6.944, 21.108], [3.93, 0.317, 22.577], [2.174, 2.805, 20.823], [9.182, 0.283, 20.617], [2.17, 5.532, 20.625], [0.617, 5.152, 16.896], [8.412, 4.29, 17.378], [0.567, 9.823, 18.065], [5.437, 1.251, 16.732], [0.427, 5.566, 22.586], [2.185, 9.526, 22.209], [7.416, 1.165, 18.943], [9.176, 2.811, 20.815], [10.391, 7.315, 14.781], [3.829, 6.916, 18.986], [9.119, 7.473, 13.942], [5.909, 2.268, 12.756], [9.078, 7.267, 17.103], [2.75, 3.955, 18.17], [3.257, 1.259, 12.683], [4.226, 7.279, 13.966], [7.142, 3.242, 15.68], [6.089, 5.367, 19.064], [0.875, 4.69, 15.105], [4.323, 9.114, 14.205], [9.176, 0.494, 15.803], [2.501, 5.243, 14.506], [2.774, 9.455, 15.187], [9.265, 1.745, 16.805], [6.893, 4.568, 16.693], [9.825, 4.487, 13.96], [8.394, 2.974, 16.564]]}, "run_times": ["melt and quench of 2 cells with the learned potential PET-MAD, 64 runs (163 atoms): 3,108 to 7,064 s each on 4 vCPUs (AMD EPYC).", "r²SCAN relaxation, 128 runs (163 atoms): 104 to 1,560 s each on 16 vCPUs (AMD EPYC, Intel Xeon).", "HSE06 single point, 4 runs (163 atoms): 369 to 661 s each on 16 vCPUs (AMD EPYC, Intel Xeon)."]}